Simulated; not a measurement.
{"formula": "BaTi(AsO4)2", "space_group": "C2/m", "property": "dielectric response", "method": {"name": "r²SCAN perturbation theory, at 0 K", "program": "dft", "known_error": "In our tests against measurements, in r²SCAN, electronic permittivities under 5, in transition metals' compounds, were typically 10% off (4 crystals), and static ones under 20 were 4% off (85, mostly measured at room temperature)."}, "notes": ["The indices and the reflectance, at normal incidence, hold well below the gap and above the vibrations, and the polarisability is by Clausius and Mossotti's relation. A single permittivity is a mean over directions, and the single index and the reflectance follow from the mean electronic permittivity. The principal indices are listed lowest first, and the birefringence is their spread.", "Tensors have x along a and y in the plane of a and b, and a Born tensor is that of the atom at its site's listed position, with a row for each direction of the field. An element's sites are numbered in the structure's order.", "The listed frequencies are harmonic, at Γ and transverse, with each degenerate set given once. Stability away from Γ wasn't calculated.", "The remaining notes are on the crystal's structure and ground state.", "In a wide-gap oxide of Ti, V, Nb, Ta, Mo or W, the gap in r²SCAN is typically 0 to 15% below the measured edge of absorption, by our tests."], "values": {"static_permittivity": 16.7, "electronic_permittivity": 3.52, "ionic_permittivity": 13.2, "refractive_index": 1.88, "principal_refractive_indices": [1.83, 1.896, 1.901], "birefringence": 0.071, "reflectance_below_the_gap": 0.093, "electronic_polarisability_Å3_per_formula_unit": 19.4, "static_permittivity_tensor": [[15.0, 0, -1.36], [0, 25.3, 0], [-1.36, 0, 9.84]], "electronic_permittivity_tensor": [[3.61, 0, 0.03], [0, 3.59, 0], [0.03, 0, 3.35]], "born_charges_e": [{"site": "Ba", "mean": 2.77, "tensor": [[2.51, 0, 0.07], [0, 2.41, 0], [-0.41, 0, 3.41]]}, {"site": "Ti", "mean": 5.74, "tensor": [[6.55, 0, -1.59], [0, 6.07, 0], [1.12, 0, 4.61]]}, {"site": "As", "mean": 4.09, "tensor": [[4.26, 0, 0.83], [0, 4.56, 0], [-0.37, 0, 3.46]]}, {"site": "O1", "mean": -2.21, "tensor": [[-4.01, 0, -1.19], [0, -1.17, 0], [-1.04, 0, -1.44]]}, {"site": "O2", "mean": -1.72, "tensor": [[-1.68, 0, 0.16], [0, -1.43, 0], [0.48, 0, -2.04]]}, {"site": "O3", "mean": -2.21, "tensor": [[-1.55, -0.96, 0.48], [-0.87, -3.1, 1.01], [0.28, 0.65, -1.99]]}], "infrared_active_frequencies_cm-1": [52, 72, 122, 127, 187, 215, 249, 265, 320, 336, 337, 433, 438, 498, 735, 777, 853, 889], "permittivity_that_each_adds": [3.74, 0.46, 1.33, 0.54, 0.24, 0.02, 2.3, 2.46, 0.13, 0.26, 0.0, 0.41, 0.05, 0.27, 0.42, 0.34, 0.18, 0.04], "other_optical_frequencies_cm-1": [105, 130, 155, 186, 238, 306, 378, 382, 383, 405, 512, 766, 801, 890, 946], "highest_polar_longitudinal_frequency_cm-1": 962}, "structure": {"cell": {"a": 8.374, "b": 5.444, "c": 7.82, "beta": 94.44}, "sites": [["Ba", "2a", 0, 0, 0], ["Ti", "2c", 0, 0, 0.5], ["As", "4i", 0.3702, 0, 0.7053], ["O", "4i", 0.226, 0, 0.5433], ["O", "4i", 0.3118, 0, 0.9032], ["O", "8j", 0.0134, 0.2477, 0.3175]], "relaxed_in": "r²SCAN", "starting_structure": "a calculated one from the Materials Project"}, "ground_state": {"method": "r²SCAN", "program": "dft", "energy_above_hull_meV_per_atom": 0, "magnetic_order": "none"}, "notes_on_the_results": {"notes": ["Of the 13.2 that the ions add to the mean permittivity, 3.74 comes from the vibration at 52 cm⁻¹ (kinetic energy 60% Ba and 28% O), 2.46 from that at 265 cm⁻¹ (61% O and 35% Ti) and 2.30 from that at 249 cm⁻¹ (59% Ti and 30% O). The polar vibrations' mean frequency, weighted by what each adds and taken over inverse squares, is 89 cm⁻¹.", "The lowest optical vibration's kinetic energy is 60% Ba and 28% O, and the highest one's 89% O and 11% As.", "The structure's symmetry forbids piezoelectricity."]}, "run_times": {"this_property": ["r²SCAN DFPT Γ-point phonons, permittivity and Born charges with their ground state (12 atoms, 48 k-points, further k-points of its own for the field's response): 24 s on 16 vCPUs (Intel Xeon)."]}}